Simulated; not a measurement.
{"formula": "Al2SiSe", "space_group": "I-42d", "property": "quasiparticle band gap", "method": {"name": "G₀W₀ from r²SCAN, without phonons or spin–orbit coupling, but for the values that name the coupling", "program": "dft", "known_error": "In our tests on 44 semiconductors without heavy atoms, none an oxide, G₀W₀ from r²SCAN missed the measured band gap by 0.15 eV on average, and was more often too wide."}, "notes": ["For the gap with spin–orbit coupling, each band edge is moved as the coupling moves it in r²SCAN.", "The DFT code gives the quasiparticle levels, and our own scripts extrapolate them in plane waves and k-points and interpolate them onto a denser mesh of k-points.", "Coordinates of k are in the reciprocal axes of the conventional cell."], "caution": "Some of these results are doubtful; see the notes after them.", "values": {"band_gap_eV": 2.05, "gap_type": "indirect", "valence_top_at": "near k = (0.29, 0.29, 0)", "conduction_bottom_at": "near k = (0, 0, 0.93)", "least_direct_gap_eV": 2.25, "least_direct_gap_at": "Γ", "numerical_error_eV": 0.06, "quasiparticle_weight_at_valence_top": 0.76, "quasiparticle_weight_at_conduction_bottom": 0.79, "gap_between_the_same_states_in_r²SCAN_eV": 1.46, "gap_between_the_same_states_with_bare_exchange_eV": 6.5, "band_gap_with_spin_orbit_eV": 2.05, "least_direct_gap_with_spin_orbit_eV": 2.2}, "structure": {"cell": {"a": 5.702, "c": 11.528}, "sites": [["Al", "8d", 0.2298, 0.25, 0.125], ["Si", "4a", 0, 0, 0], ["Se", "4b", 0, 0, 0.5]], "relaxed_in": "r²SCAN", "starting_structure": "a calculated one from the Alexandria database"}, "ground_state": {"method": "r²SCAN", "program": "dft", "energy_above_hull_meV_per_atom": 71, "band_gap_eV": 1.46, "magnetic_order": "none"}, "notes_on_the_results": {"notes": ["Those differ slightly, which adds to the error of any difference between the runs, and can by itself fail a check.", "On 72 k-points, with the screening and the empty bands cut off at 100 eV, G₀W₀'s gap is an unconverged 1.88 eV. Extrapolating the mesh, from 32 and 72 points, changes that by +0.01 eV. Extrapolating the basis, by runs with harder PAW files and cutoffs of up to 260 eV on a coarser mesh, and by a remainder that is fitted to higher cutoffs in small cells, changes it by +0.16 eV. The numerical error is about ±0.06 eV, mostly from the basis.", "Spin–orbit coupling changes r²SCAN's gap by under 0.02 eV."]}, "run_times": {"this_property": ["G₀W₀@r²SCAN quasiparticle energies with their ground state, 3 runs (8 atoms, 452 bands, 100 eV screening cutoff): from 7 s (4 k-points) to 66 s (72 k-points) on 4 vCPUs (AMD EPYC), summing to 98 s.", "G₀W₀@r²SCAN quasiparticle energies with their ground state, 3 runs (8 atoms, 4 k-points): from 52 s (500 bands, 105 eV screening cutoff) to 30 min (1,826 bands, 260 eV screening cutoff) on 4 vCPUs (AMD EPYC), summing to 33 min.", "r²SCAN single point with band energies, 2 runs (8 atoms, 75 k-points): 6 s (bands at 4 k-points) and 8 s (bands at 14 k-points) on 4 vCPUs (AMD EPYC).", "r²SCAN+SOC single point with band energies (8 atoms, 75 k-points, with a search for the band edges over many further k-points): 9 s on 16 vCPUs (AMD EPYC).", "Together these used 2.4 vCPU-hours."]}}